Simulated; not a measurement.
{"formula": "MgAlTiS4", "space_group": "Imma", "property": "magnetic ground state among collinear orders", "method": {"name": "r²SCAN", "program": "dft", "known_error": "On insulators without a U in our tests, it told rightly whether a magnet has a net moment or is an antiferromagnet in 124 of 135, missed measured ordered moments by 0.4 μB on average, and gave an order to 9 of 22 that really have none. Its competing phases and elements may have used any of our builds. Put on one zero, their energies agreed within 0.13 meV per atom in nine of ten, but about one magnetic run in fifty ended in another state."}, "notes": ["The moments are spins alone, and a site's is that within a sphere whose radius is about 0.4 of its atom's shortest bond."], "caution": "Some of these results are doubtful; see the notes after them.", "values": {"magnetic_order": "antiferromagnetic", "kind_of_order_is_decided_in_this_method": true, "net_moment_μB_per_formula_unit": 0.0, "site_moments_μB": {"Ti": [0.77, -0.77]}, "list_of_orders": [{"order": "the ground state's order (spins opposed in all of the Ti–Ti pairs at 3.60 Å, all at 6.36 Å and none at 7.24 Å)", "energy_meV_per_magnetic_atom": -8.6}, {"order": "spins opposed in all of the Ti–Ti pairs at 3.60 Å, half at 6.36 Å and all at 7.24 Å", "energy_meV_per_magnetic_atom": -7.3}, {"order": "spins opposed in all of the Ti–Ti pairs at 3.60 Å, none at 6.36 Å and none at 7.24 Å", "energy_meV_per_magnetic_atom": -5.7}, {"order": "spins opposed in none of the Ti–Ti pairs at 3.60 Å, all at 6.36 Å and none at 7.24 Å", "energy_meV_per_magnetic_atom": -3.2}, {"order": "parallel spins", "energy_meV_per_magnetic_atom": 0}]}, "structure": {"cell": {"a": 7.211, "b": 7.231, "c": 10.476}, "sites": [["Mg", "4e", 0, 0.25, 0.6233], ["Al", "4a", 0, 0, 0], ["Ti", "4c", 0.25, 0.25, 0.25], ["S", "8h", 0, 0.0132, 0.2331], ["S", "8i", 0.226, 0.25, 0.0108]], "relaxed_in": "r²SCAN", "starting_structure": "a calculated one from the Materials Project"}, "ground_state": {"method": "r²SCAN", "program": "dft", "energy_above_hull_meV_per_atom": 63}, "notes_on_the_results": {"notes": ["By their coarse meshes of k-points, the list's energies can be several meV off.", "Spins are opposed in all of the Ti–Ti pairs at 3.61 Å. The spins form alternating (101) layers, 3.0 Å apart.", "This is the lowest state found from nine collinear starts. The list's distances and energies, per Ti, are from rougher runs with fewer k-points, on the structure relaxed from parallel spins. With the two compared states relaxed and with the full k-points, this state lies 9.4 meV per Ti below parallel spins. The list leaves out further states, from −0.9 up.", "Calculated moments can open a gap as narrow as this crystal's in one that is really a metal, as r²SCAN's do in TaSe₂, though a real gap may also be wider."]}}